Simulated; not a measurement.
{"formula": "CsCe2NiS5", "space_group": "Immm", "property": "plasma frequency and Fermi velocity", "method": {"name": "r²SCAN", "program": "The DFT code and BoltzTraP2 26.3.1", "known_error": "In our tests on 28 metals, its plasma frequencies missed the measured ones by 13% in the median and were mostly too high, most of all in the magnets Fe and FeSn, at 1.7 and 2.6 times the measured."}, "notes": ["BoltzTraP2 interpolated the bands from 396 irreducible k-points. The sums over the Fermi surface are at 300 K, without spin–orbit coupling, averaged over magnetic domains. The plasma frequency is Drude's, unscreened. All electrons are taken to have one mean free path λ, which isn't calculated. Correlations that make electrons heavier are left out.", "These are the figures of the magnetic order that is given, and can change much with that order.", "Where Ce's 4f states lie at the Fermi level, their correlation can make the real velocity and plasma frequency far lower.", "The remaining notes are on the crystal's structure and ground state.", "r²SCAN leaves the 4f electron of trivalent Ce at the Fermi level, which can make an insulator a metal. A partly filled 4f shell has several states in r²SCAN, and a calculation can end in one that is up to 0.1 eV per atom above the lowest.", "Without a U, r²SCAN can turn an insulating sulfide or selenide with moments into a metal, as r²SCAN did GaV₄S₈ in our tests, though most such metals had no gap in HSE06 either.", "r²SCAN can give a metal moments that are too large, or that the real one lacks, and can choose the wrong order."], "values": {"plasma_frequency_eV": 0.37, "rms_fermi_velocity_1e5_m_per_s": 0.39, "resistivity_times_mean_free_path_1e-16_ohm_m2": 155, "lowest_plasma_frequency_eV": 0.3, "highest_plasma_frequency_eV": 0.48, "resistivity_times_mean_free_path_along_best_axis_1e-16_ohm_m2": 96.7, "resistivity_times_mean_free_path_along_worst_axis_1e-16_ohm_m2": 245}, "structure": {"cell": {"a": 4.545, "b": 7.163, "c": 13.447}, "sites": [["Cs", "2a", 0, 0, 0], ["Ce", "4j", 0.5, 0, 0.2977], ["Ni", "2c", 0.5, 0.5, 0], ["S", "2d", 0.5, 0, 0.5], ["S", "8l", 0, 0.2294, 0.3532]], "relaxed_in": "r²SCAN", "starting_structure": "a calculated one from the Alexandria database"}, "ground_state": {"method": "r²SCAN", "program": "dft", "energy_above_hull_meV_per_atom": 41, "magnetic_order": "antiferromagnetic"}, "notes_on_the_results": {"notes": ["The plasma frequency is 0.48 eV along b, 0.30 along a and 0.30 along c, with a root mean square of 0.37. On their own k-mesh, these sums have 0.82 states per eV and atom at the Fermi level.", "The resistivity times λ is 96.7 × 10⁻¹⁶ Ω m² along b, 201 along c and 245 along a, with a harmonic mean of 155."]}, "run_times": {"this_property": ["r²SCAN single point with band energies, 5 runs (18 atoms, 245 k-points, spin-polarised): from 96 s (bands at 58 k-points) to 5.2 min (bands at 320 k-points) on 16 vCPUs (Intel Xeon), summing to 15 min.", "BoltzTraP2, band interpolation and Boltzmann transport, 3 runs (18 atoms, 4 bands): from 2 s (58 irreducible k-points) to 3 s (138 irreducible k-points) on 4 vCPUs (AMD EPYC), summing to 7 s.", "Together these used 3.9 vCPU-hours."]}}